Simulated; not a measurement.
{"formula": "ScZrCoGe2", "space_group": "C2/m", "property": "altermagnetism and spin splitting", "method": {"name": "r²SCAN", "program": "dft", "known_error": "Its classing of a given order agreed with a second analysis for all 137 antiferromagnets in our tests, so it is as sure as the calculated order and structure."}, "notes": ["In the calculated order, spins are opposed in half of the Co–Co pairs at 3.01 Å and in all at 3.99 Å. The real crystal's pattern can be another.", "The remaining notes are on the crystal's structure and ground state.", "r²SCAN puts the magnetic metals Cr, Fe and Co too low in energy beside many of their compounds, so one that has been made can seem unstable, most of all where that element is among its competing phases.", "r²SCAN can give a metal moments that are too large, or that the real one lacks, and can choose the wrong order."], "caution": "The crystal's structure or ground state is in some doubt; see the notes after the results.", "structure": {"cell": {"a": 9.99, "b": 3.993, "c": 9.597, "beta": 118.36}, "sites": [["Sc", "4i", 0.0031, 0, 0.3299], ["Zr", "4i", 0.1834, 0, 0.0978], ["Co", "4i", 0.2771, 0, 0.6281], ["Ge", "4i", 0.3521, 0, 0.4257], ["Ge", "4i", 0.4832, 0, 0.1278]], "relaxed_in": "r²SCAN", "starting_structure": "a calculated one from the Open Quantum Materials Database"}, "values": {"is_altermagnet": false, "largest_spin_moment_within_a_sphere_μB": 0.99}, "ground_state": {"method": "r²SCAN", "program": "dft", "energy_above_hull_meV_per_atom": 5, "magnetic_order": "antiferromagnetic"}, "notes_on_the_results": {"notes": ["It isn't an altermagnet, since a translation takes one spin's atoms to the other's, which makes the two spins' bands the same at every k-point. None of the orders that were searched is one.", "The remaining notes are on the crystal's structure and ground state.", "In its magnetic order, a distortion strains the crystal by up to 0.2%, which is averaged out in the structure that is given."]}}